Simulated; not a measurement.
{"formula": "AgW(PO4)2", "space_group": "C2/m", "property": "Bader charges", "method": {"name": "r²SCAN+U (U = 3 eV on W), with Bader's analysis of the density", "program": "our DFT code", "known_error": "In our tests on over 100 crystals, our DFT code's and VASP's mean charges of an element differed by 0.01 e in the median, and by about 0.3 e at most, in perchlorates, where our DFT code's match a calculation with all the electrons."}, "notes": ["A Bader charge is not an oxidation state: in a salt it's usually smaller, and in an alloy it also counts how the atoms share the space.", "Our own script averages the atoms' charges, and gives any maximum of the density on a bond between two like atoms of a non-metal or metalloid to those atoms.", "The values leave out spin–orbit coupling.", "The remaining notes are on the crystal's structure and ground state.", "The gap in r²SCAN+U may be too narrow, but a U on Mo or W can also open a gap in a crystal that is really a metal.", "The magnetic orders were compared without spin–orbit coupling, which is strong on W, and can change which is lowest.", "r²SCAN+U can choose the wrong magnetic order, or give one to a crystal that really has none.", "A U can give moments to a compound with one d electron that really has none, as it does the metal SrVO₃, and VO₂, whose ions really pair.", "With a U, an order of the d orbitals can distort a crystal far more than it really does."], "values": {"mean_charges_e": {"Ag": 0.76, "W": 3.03, "P": 3.89, "O": -1.45}, "mean_basin_volumes_Å3": {"Ag": 24.0, "W": 9.5, "P": 2.9, "O": 15.5}}, "structure": {"cell": {"a": 8.373, "b": 5.285, "c": 7.802, "beta": 96.47}, "sites": [["Ag", "2a", 0, 0, 0], ["W", "2c", 0, 0, 0.5], ["P", "4i", 0.3299, 0, 0.2962], ["O", "4i", 0.2216, 0, 0.4456], ["O", "4i", 0.2439, 0, 0.1199], ["O", "8j", 0.058, 0.2648, 0.6721]], "relaxed_in": "r²SCAN+U (U = 3 eV on W)", "starting_structure": "a calculated one from the Alexandria database"}, "ground_state": {"method": "r²SCAN+U", "program": "our DFT code", "energy_above_hull_meV_per_atom": 29, "magnetic_order": "antiferromagnetic"}, "notes_on_the_results": {"notes": ["The basins leave out 5% of the cell, where the density is under 0.001 electrons per bohr³.", "The remaining notes are on the crystal's structure and ground state.", "The crystal's relaxation began in space group P-3m1 with 12 atoms in the primitive cell, and didn't keep that symmetry."]}, "run_times": {"this_property": ["Our DFT code, r²SCAN+U single point with Bader charges (24 atoms, 120 k-points, spin-polarised): 50 s on 16 vCPUs (AMD EPYC)."]}}